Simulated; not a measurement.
{"formula": "Sr2Rh2Cu3", "space_group": "C2/m", "property": "relaxed structure and formation energy", "method": {"name": "r²SCAN", "program": "dft", "known_error": "On alloys and other crystals with few anions or none in our tests, it missed measured formation enthalpies by 0.05 eV per atom and volumes by 1.5% on average. Its competing phases and elements may have used any of our builds. Put on one zero, their energies agreed within 0.13 meV per atom in nine of ten, but about one magnetic run in fifty ended in another state."}, "notes": ["A learned potential took the relaxation's first steps, and DFT finished it. No distortion of lower symmetry was looked for, except any that an order of spins or orbitals brings, so the crystal may be unstable against one.", "The hull is built from a list of measured and predicted phases of these elements, in the same method. Most of those were relaxed by a learned potential and then loosely by DFT, which in a few left the potential's cell as it was.", "In our tests the cohesive energies of 22 transition metals missed by 0.4 eV per atom on average, and a compound carries its elements' errors in proportion.", "The states at the Fermi level are averaged over about 0.1 eV.", "A label such as Cu1 counts that element's sites, in the structure's order.", "The formation energy is relative to fcc Sr (ferromagnetic in r²SCAN, unlike the real metal; the moments lower that metal by about 8 meV per Sr atom), fcc Rh and fcc Cu.", "Our list of phases has no other structure of this formula, so none was compared."], "values": {"formation_energy_eV_per_atom": -0.158, "energy_above_hull_meV_per_atom": 32, "cohesive_energy_eV_per_atom": 3.89, "band_gap_eV": 0.0, "states_at_fermi_level_per_eV_per_atom": 0.36, "unenhanced_sommerfeld_coefficient_mJ_per_K2_per_mol_of_atoms": 0.85, "density_g_per_cm3": 6.83, "volume_Å3_per_atom": 19.84, "magnetic_order": "none", "dimensions_of_bonding": 3, "is_polar": false, "nearest_neighbours_Å": {"Rh–Cu": 2.52, "Sr–Rh": 2.88}, "neighbours": {"Sr": "4 Rh (1 at 2.88, 1 at 3.20 and 2 at 3.22 Å), 8 Cu (1 at 2.93 and 7 at 3.34 to 3.55 Å) and 3 Sr (1 at 3.50 and 2 at 3.68 Å)", "Rh": "5 Cu (4 at 2.52 and 1 at 2.53 Å), 1 Rh at 2.79 Å and 4 Sr (1 at 2.88, 1 at 3.20 and 2 at 3.22 Å)", "Cu1": "4 Rh at 2.52 Å, 2 Cu at 2.65 Å and 6 Sr (2 at 3.36 and 4 at 3.43 Å) [distorted icosahedron]", "Cu2": "3 Rh (2 at 2.52 and 1 at 2.53 Å), 3 Cu (2 at 2.62 and 1 at 2.65 Å) and 5 Sr (1 at 2.93, 2 at 3.34 and 2 at 3.55 Å)"}, "lowest_mixture_of_other_formulas": [{"formula": "SrRhCu4", "space_group": "Cmmm", "share_of_atoms": 0.545, "formation_energy_eV_per_atom": -0.145, "structure_is_from": "our own calculations"}, {"formula": "Sr2RhCu", "space_group": "R3m", "share_of_atoms": 0.26, "formation_energy_eV_per_atom": -0.218, "structure_is_from": "OQMD"}, {"formula": "SrRh2", "space_group": "Fd-3m", "share_of_atoms": 0.195, "formation_energy_eV_per_atom": -0.278, "structure_is_from": "the Materials Project"}], "energy_above_that_mixture_meV_per_atom": 32}, "structure": {"cell": {"a": 10.619, "b": 4.2, "c": 7.1, "beta": 118.68}, "sites": [["Sr", "4i", 0.3606, 0, 0.2347], ["Rh", "4i", 0.3788, 0, 0.7974], ["Cu", "2a", 0, 0, 0], ["Cu", "4i", 0.1673, 0, 0.4222]], "relaxed_in": "r²SCAN", "before_relaxation": {"source": "a calculated one from the Alexandria database", "space_group": "C2/m", "cell": {"a": 10.688, "b": 4.268, "c": 7.116, "beta": 118.17}, "sites": [["Sr", "4i", 0.3586, 0, 0.2344], ["Rh", "4i", 0.379, 0, 0.7974], ["Cu", "2a", 0, 0, 0], ["Cu", "4i", 0.1641, 0, 0.4235]]}}, "notes_on_the_results": {"notes": ["The relaxed crystal is itself among the listed phases, one from Alexandria.", "No lower state came from starting with parallel or opposed spins."]}, "run_times": {"relaxation_and_ground_state": ["The learned potential PET-MAD, first guess at the structure, which DFT may not use (7 atoms): 13 s on 4 vCPUs (AMD EPYC).", "r²SCAN single point, 8 runs (7 atoms): from 11 s (72 k-points, spin-polarised) to 31 s (240 k-points, spin-polarised, light settings) on 4 vCPUs (AMD EPYC), summing to 2.4 min.", "r²SCAN single point, 5 runs: from 8 s (7 atoms, 672 k-points) to 23 s (14 atoms, 120 k-points, spin-polarised, light settings) on 16 vCPUs (AMD EPYC), summing to 72 s.", "r²SCAN relaxation (7 atoms, 288 k-points, 5 steps): 12 s on 16 vCPUs (AMD EPYC).", "r²SCAN single point with band energies (7 atoms, 360 k-points, bands at 418 k-points): 14 s on 16 vCPUs (AMD EPYC).", "Together these used 36 vCPU-minutes."]}}